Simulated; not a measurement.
{"formula": "GaAl3N4", "space_group": "Pm", "property": "large polarons", "method": {"name": "r²SCAN, by Fröhlich's model and Feynman's solution of it, from the band masses, the Born charges and the vibrations at Γ", "program": "dft", "known_error": "In our tests on six simple semiconductors and halides, the electrons' coupling lay within 20% of the value that follows from measurements in five (listed by Devreese, arXiv:cond-mat/0004497) and was half of it in CuCl (whose measured phonon we took from memory), and holes, edges of d or f bands and compounds of Pb, Bi or Po weren't tested."}, "notes": ["Masses are in electron masses, at the polar phonons' energy from each band edge, and α is the Fröhlich coupling. The model leaves out short-range forces, which can trap a carrier whatever its α.", "The remaining notes are on the crystal's structure and ground state.", "The gap in r²SCAN is typically 20 to 30% too narrow, by our tests."], "structure": {"cell": {"a": 5.038, "b": 3.125, "c": 5.41, "beta": 90.04}, "sites": [["Ga", "1a", 0, 0, 0], ["Al", "1a", 0.4985, 0, 0.3346], ["Al", "1b", 0.4988, 0.5, 0.8313], ["Al", "1b", 0.9993, 0.5, 0.4989], ["N", "1a", 0.3889, 0, 0.9999], ["N", "1a", 0.8762, 0, 0.3403], ["N", "1b", 0.3769, 0.5, 0.4991], ["N", "1b", 0.8742, 0.5, 0.8255]], "relaxed_in": "r²SCAN", "starting_structure": "a calculated one from the Materials Project"}, "values": {"electron_frohlich_coupling": 0.654, "electron_polaron_binding_meV": 70, "electron_polaron_mass_m_e": 0.33, "hole_frohlich_coupling": 1.67, "hole_polaron_binding_meV": 182, "hole_polaron_mass_m_e": 2.6, "mean_longitudinal_polar_phonon_meV": 106}, "ground_state": {"method": "r²SCAN", "program": "dft", "energy_above_hull_meV_per_atom": 4, "magnetic_order": "none"}, "notes_on_the_results": {"notes": ["ε∞ is 4.47 and ε₀ is 8.55, and 1/ε∞ − 1/ε₀, as a mean over directions, is 0.107. The longitudinal polar modes that screen most lie at about 109 meV.", "Electrons, at Γ: the conductivity mass is 0.29, and α uses ⟨√m⟩² = 0.29. Summed over the polar modes, α is 0.65, and with a mean phonon of 106 meV the length √(ħ/2mω) is 11.1 Å. The polaron is bound by 70.1 meV, and its mass is 0.33.", "Holes, at Γ: the conductivity mass is 1.8, and α uses ⟨√m⟩² = 1.9, over 2 bands. Summed over the polar modes, α is 1.67, and with a mean phonon of 106 meV the length √(ħ/2mω) is 4.3 Å. That is only a few atomic spacings, so the model's values are rough. The polaron is bound by 182 meV, and its mass is 2.6. With the band's anisotropy, the coupling is taken to add to the polaron's mass as α = 1.86 would in a round band. The bands' mixing, which is left out, would make the polaron heavier. By direction and band, the masses run from about 0.53 to 4.2 or more, so one mass stands for them only roughly."]}, "run_times": {"this_property": ["r²SCAN DFPT Γ-point phonons, permittivity and Born charges with their ground state (8 atoms, 108 k-points, 192-point k-mesh for the field's response in a reduced basis): 58 s on 16 vCPUs (AMD EPYC).", "r²SCAN single point with band energies (8 atoms, 108 k-points, bands at 105 k-points): 14 s on 4 vCPUs (AMD EPYC).", "Together these used 16 vCPU-minutes."]}}